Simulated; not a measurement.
{"formula": "LaZn2Al5", "space_group": "Immm", "property": "Bader charges", "method": {"name": "r²SCAN, with Bader's analysis of the density", "program": "our DFT code", "known_error": "In our tests on over 100 crystals, our DFT code's and VASP's mean charges of an element differed by 0.01 e in the median, and by about 0.3 e at most, in perchlorates, where our DFT code's match a calculation with all the electrons."}, "notes": ["Sites are numbered by element in the order of the structure's list, and are given only where an element's atoms differ by 0.05 e or more.", "A Bader charge is not an oxidation state: in a salt it's usually smaller, and in an alloy it also counts how the atoms share the space.", "Our own script averages the atoms' charges, and gives any maximum of the density on a bond between two like atoms of a non-metal or metalloid to those atoms.", "Electrons between the atoms, as in an electride, count as an atom's unless the density has a maximum there."], "structure": {"cell": {"a": 4.089, "b": 7.334, "c": 9.949}, "sites": [["La", "2a", 0, 0, 0], ["Zn", "4j", 0.5, 0, 0.2477], ["Al", "2d", 0.5, 0, 0.5], ["Al", "8l", 0, 0.186, 0.3579]], "relaxed_in": "r²SCAN", "starting_structure": "a calculated one from the Alexandria database"}, "values": {"mean_charges_e": {"La": 1.35, "Zn": -1.69, "Al": 0.41}, "charges_of_unlike_sites_e": {"Al1": 0.31, "Al2": 0.43}, "mean_basin_volumes_Å3": {"La": 23.6, "Zn": 23.4, "Al": 15.8}}, "ground_state": {"method": "r²SCAN", "program": "our DFT code", "energy_above_hull_meV_per_atom": 86, "magnetic_order": "none"}, "run_times": {"this_property": ["Our DFT code, r²SCAN single point with Bader charges (8 atoms, 576 k-points): 36 s on 4 vCPUs (AMD EPYC)."]}}